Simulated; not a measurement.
{"formula": "Zn2RhO4", "space_group": "P4_122", "property": "band gap", "method": {"name": "HSE06, without phonons or spin–orbit coupling", "program": "dft", "known_error": "In our one test on a magnet of a 4d or 5d metal HSE06's gap was about 2 eV wider than the measured one, and in 44 magnetic insulators of 3d metals it missed by 0.7 eV on average."}, "notes": ["HSE06's band edges were sought on its k-mesh, at points where the ground state's bands lie at or near their edges, and where its own levels pointed to a narrower gap. So a place that symmetry doesn't fix is usually taken from those bands, and is only rough.", "An atomic sphere holds only a third to three quarters of a 4d or 5d ion's spin.", "Coordinates of k are in the reciprocal axes of the conventional cell.", "The remaining notes are on the crystal's structure and ground state.", "Without a U, r²SCAN can turn an insulating oxide or halide with moments into a metal.", "r²SCAN can give a metal moments that are too large, or that the real one lacks, and can choose the wrong order."], "caution": "Some of these results are doubtful; see the notes after them.", "values": {"band_gap_eV": 1.29, "gap_type": "direct", "valence_top_at": "near k = (0, 0, 0.11)", "conduction_bottom_at": "near k = (0, 0, 0.11)", "least_direct_gap_eV": 1.29, "sizes_of_the_largest_moments_within_atomic_spheres_μB": {"Rh": 0.59}}, "structure": {"cell": {"a": 5.989, "c": 8.5}, "sites": [["Zn", "4a", 0, 0.2396, 0], ["Zn", "4c", 0.2519, 0.2519, 0.375], ["Rh", "4b", 0.5, 0.2471, 0], ["O", "8d", 0.0164, 0.2633, 0.7575], ["O", "8d", 0.2615, 0.4808, 0.9875]], "relaxed_in": "r²SCAN", "starting_structure": "a calculated one from the Alexandria database"}, "ground_state": {"method": "r²SCAN", "program": "dft", "energy_above_hull_meV_per_atom": 55, "band_gap_eV": 0.0, "magnetic_order": "ferromagnetic", "kind_of_order_is_decided_in_this_method": false}, "notes_on_the_results": {"notes": ["Both edges belong to the minority spin.", "HSE06 can hold up moments and open a false gap in a compound of a 4d or 5d metal that is really a metal, as many ruthenates and molybdates are.", "The structure was relaxed as a metal's, since r²SCAN leaves it no gap.", "The remaining notes are on the crystal's structure and ground state.", "The magnetic order is undecided, since the lowest states are too close to rank with confidence.", "The gap depends on the order: in r²SCAN and on the same k-points, another state, with opposed spins and no net moment, has a gap of 0.34 eV.", "The ground state leaves out spin–orbit coupling, which is strong on Rh, and can change or remove the moments, and with them the order and any gap."]}, "run_times": {"this_property": ["HSE06 single point with band energies, 2 runs (28 atoms, 64 k-points, spin-polarised): 2.7 min (bands at 5 k-points) and 3.1 min (bands at 4 k-points) on 16 vCPUs (AMD EPYC)."]}}